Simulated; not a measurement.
{"formula": "YSc2In3Te6", "space_group": "C2/m", "property": "surface energy and work function", "of": {"face": "(1 3 1)", "termination": "2 Te, with YSc2In3Te2 at 0.19 Å beneath it as cut"}, "method": {"name": "r²SCAN+rVV10 on a slab", "program": "dft", "known_error": "In our r²SCAN tests, work functions were 0.2 eV too low on average and up to 0.7 (37 faces of 16 crystals), and five elements' mean surface energies within 21% of measurement; compounds' are untested."}, "notes": ["The surface stress is rough: in our test on one face of a metal, it went from 0.8 to 1.9 N/m with the mesh and the thickness.", "The cut breaks 5.0 In–Te (3.30 to 3.36 Å), 3.4 Sc–Te (2.95 to 2.96 Å) and 1.7 Y–Te (3.07 Å) bonds per nm², for the two new faces together.", "The slab is bare and stoichiometric. A learned potential (PET-OMat) chose its cut and starting positions, from which r²SCAN+rVV10 relaxed it. A reconstruction may have been missed, and no other thickness was tried.", "The values leave out spin–orbit coupling."], "caution": "Some of these results are doubtful; see the notes after them.", "structure": {"cell": {"a": 7.382, "b": 12.769, "c": 8.295, "beta": 107.23}, "sites": [["Y", "2a", 0, 0, 0], ["Sc", "4g", 0, 0.3327, 0], ["In", "2d", 0, 0.5, 0.5], ["In", "4h", 0, 0.162, 0.5], ["Te", "4i", 0.2748, 0, 0.788], ["Te", "8j", 0.2449, 0.1725, 0.217]], "relaxed_in": "r²SCAN+rVV10", "starting_structure": "a calculated one from the Alexandria database", "slab": {"atoms": 48, "thickness_A": 12.5, "surface_cell": {"a": 10.25, "b": 12.63, "gamma": 67.0}}}, "values": {"surface_energy_J_per_m2": 0.41, "work_function_eV": null, "tensile_surface_stress_averaged_over_directions_N_per_m": 0.3, "outer_atoms_move_out_from_slab_middle_A": {"Te": 0.07}}, "ground_state": {"method": "r²SCAN+rVV10", "program": "dft", "energy_above_hull_meV_per_atom": 25, "magnetic_order": "none"}, "notes_on_the_results": {"notes": ["The crystal has next to no gap, but the slab has one of 0.23 eV, and its Fermi level is taken at the middle of that. So its levels are unreliable, and aren't given as values."]}, "run_times": {"this_property": ["The learned potential PET-OMat, first guess at the structure, which DFT may not use (12 atoms): 11 s on 4 vCPUs (AMD EPYC).", "The learned potential PET-OMat, screening and relaxations of candidate slabs, 3 runs (at most 112 atoms): from 44 s (1 face) to 6.4 min (17 faces) on 16 vCPUs, summing to 8.0 min.", "r²SCAN+rVV10 relaxation in a fixed cell, 3 runs (48 atoms, cell with vacuum): from 45 s (12 k-points, 5 steps) to 1.7 min (15 k-points, 4 steps) on 16 vCPUs, summing to 4.1 min.", "r²SCAN+rVV10 single point, 6 runs: from 40 s (12 atoms, 630 k-points) to 3.9 min (48 atoms, 30 k-points, cell with vacuum) on 16 vCPUs, summing to 14 min.", "r²SCAN+rVV10 single point with band energies, 3 runs (48 atoms, cell with vacuum): from 74 s (30 k-points, bands at 14 k-points) to 3.0 min (30 k-points, bands at 12 k-points) on 16 vCPUs, summing to 6.1 min.", "Together these used 8.6 vCPU-hours.", "These runs were for 3 cuts of its faces together."]}}